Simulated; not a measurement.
{"formula": "Ba2ThS6", "space_group": "P4_2/nmc", "property": "lattice thermal conductivity", "of": {"temperature_K": 600}, "method": {"name": "the phonons' Boltzmann equation by relaxation times, with three-phonon and isotope scattering, and wave-like tunnelling between branches, on forces from r²SCAN+rVV10", "program": "The DFT code and phono3py 4.13, with our own scripts for the force constants", "known_error": "In our tests near 300 K, some in PBEsol, crystals that were too anharmonic for this method or had imaginary modes came out at 0.3 to 4 times the measured value."}, "notes": ["An element's sites are numbered in the order in which the structure lists them.", "The vibrations are calculated without spin–orbit coupling, which can shift them with such heavy atoms.", "The remaining notes are on the crystal's structure and ground state.", "The gap in r²SCAN+rVV10 is typically 20 to 30% too narrow, by our tests."], "caution": "Some of these results are doubtful; see the notes after them.", "values": {"conductivity_W_per_m_K": null}, "structure": {"origin_choice": 2, "cell": {"a": 5.499, "c": 16.002}, "sites": [["Ba", "4c", 0.75, 0.25, 0.1132], ["Th", "2a", 0.75, 0.25, 0.75], ["S", "4d", 0.25, 0.25, 0.2233], ["S", "8g", 0.25, 0.5599, 0.4185]], "relaxed_in": "r²SCAN+rVV10", "starting_structure": "a measured one from the Crystallography Open Database"}, "ground_state": {"method": "r²SCAN+rVV10", "program": "dft", "energy_above_hull_meV_per_atom": 0, "magnetic_order": "none"}, "notes_on_the_results": {"notes": ["The conductivity isn't settled, since the fitted force constants give imaginary phonons, among them one of 3i cm⁻¹ at Z (in the Brillouin zone of P4_2/nmc), moving the atoms mostly perpendicular to c, with 35% of its kinetic energy on Ba, 35% on Th and 30% on S (21% on S2), which may be the fit's error or a real instability.", "With the imaginary modes simply left out, phono3py gives 0.96 W/(m K) at 600 K, as a mean over directions, with principal values from 0.61 to 1.1. That is by relaxation times and tunnelling, and without four-phonon scattering. It may be far off, and counts as no value. In our test in DFT, five real crystals with modes of up to 110i cm⁻¹ came out at 0.3 to 1.9 times their measured conductivities.", "In its harmonic spectrum, by frozen waves, a mode at Γ or on the zone's boundary is too soft, beside the calculation's noise, to be sure of its frequency or that it's real."]}, "run_times": {"this_property": ["Drawing of randomly displaced supercells: 1 s on 4 vCPUs (AMD EPYC).", "r²SCAN+rVV10 single point, 70 runs: from 9 s (54 atoms, 3 k-points) to 39 s (90 atoms, 2×2×2 k-mesh) on 16 vCPUs (AMD EPYC), summing to 22 min.", "r²SCAN DFPT permittivity and Born charges with their ground state (18 atoms, 32 k-points, further k-points of its own for the field's response): 35 s on 16 vCPUs (AMD EPYC).", "phono3py, harmonic phonons, after a fit of force constants to given forces (18 atoms, 363 q-points): 50 s on 16 vCPUs (Intel Xeon).", "phono3py, phonon Boltzmann transport by relaxation times with three-phonon scattering, after a fit of force constants to given forces (18 atoms, 363 q-points): 2.0 min on 16 vCPUs (Intel Xeon).", "Together these used 6.7 vCPU-hours."]}}